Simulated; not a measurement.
{"fragment": "CHCCCH", "formula": "C4H2", "face": "Ru(10-15)", "about": "Part of a network of reactions for the thermal atomic layer deposition of Ru on itself. The slab was cut from the crystal at rev-vdW-DF2's lattice (a = 2.711, c = 4.276 Å), and is 7.2 Å thick, with its lowest 50% of atoms held. It has narrow (0001) terraces, between steps of both close-packed sorts. In rev-vdW-DF2's tests of this slab with Cl, CO and an adatom, a finer k-mesh than the energies' moved an energy of adsorption by up to 0.01 eV (0.6%), a wider cell (where the site was the same) by 0.01 eV (0.6%), and more held layers by 0.13 eV (7.0%), where the percentages are of those energies' mean size.", "method": "Plane-wave PAW DFT. rev-vdW-DF2 made the structures and vibrations, from starts that learned potentials proposed, and r²SCAN+rVV10, optB88-vdW and RPBE are single points on those structures. optB88-vdW is close kin to rev-vdW-DF2, so their agreement shows little, and RPBE has no dispersion, so it binds large fragments too weakly. A star marks what is adsorbed. Each fragment is alone in its cell on a clean face, where a film that grows is crowded and rough. Energies are electronic, with no zero-point energy unless they say so. The slab is Ru80, with its lowest 40 atoms held, in a cell of 1.35 nm² by 22.5 Å, with a dipole correction. Its k-mesh is 2×2 shifted for structures and 3×3 for energies, which are extrapolated from a Gaussian smearing of 0.2 eV. Each energy had a search for lower electronic states. rev-vdW-DF2's also tested for a magnet, and the other methods have spin only where it found one. Free molecules and solids were relaxed in rev-vdW-DF2 too, in cells and meshes of their own, and each method has one cutoff for them and the slab. Atoms count as bonded within 1.22 times the sum of their covalent radii plus 0.1 Å, and hollows of different stacking aren't told apart. Wavenumbers are with the slab held still, so by the reduced mass the stretch of a bond to one of its atoms is too low, by up to about half where that atom is much the lighter.", "search": "The learned potential PET-MAD relaxed 112 starts, which were made by docking it at random sites. It then tried 64 changes to the lowest. Another learned potential relaxed 144 more starts. DFT relaxed 5 of the proposed structures.", "known_errors": ["Against 9 binding energies of H, O and small molecules on Ru, Rh and Ir, derived from measurements, the mean absolute error was 0.33 eV (29% of the mean size) in rev-vdW-DF2, 0.49 (43%) in r²SCAN+rVV10, 0.33 (29%) in optB88-vdW and 0.29 (25%) in RPBE. In rev-vdW-DF2, all of them were too strong. RPBE's error is mostly that of NH₃ and two alkanes, which it binds too weakly or not at all. In rev-vdW-DF2, 7 differences between them of over 0.2 eV (0.61 on average) were 25% off, and 100% had the right sign. So rev-vdW-DF2 missed our pass mark (0.2 eV and 25%, with differences under 50% off and 85% right in sign). Trends between faces are barely tested. No measured case had a halogen, a precursor or a large ligand, or was on Mo or a compound.", "A random 75 early fragments were searched again, about three times as hard and from another seed. In rev-vdW-DF2 that found a state over 0.1 eV lower (3% of a mean formation energy) in 6 of them, by at most 0.8 eV. The larger ones among them had had about 50 to 65 starts on PET-MAD, where later ones have 112."], "first_starts_that_became_something_else_on_PET-MAD": {"CHCCHC*": 1}, "adsorption_energy_eV": {"reaction": "CHCCCH(g) → CHCCCH*", "rev-vdW-DF2": -4.96, "r²SCAN+rVV10": -5.39, "optB88-vdW": -4.64, "RPBE": -3.66, "range": "1.73 eV, 37% of their mean size (0.75 eV without RPBE)", "signs": "agree"}, "formation_energy_eV": {"reaction": "4 CH4(g) → CHCCCH* + 7 H2(g)", "rev-vdW-DF2": 3.89, "r²SCAN+rVV10": 4.34, "optB88-vdW": 4.07, "RPBE": 5.36, "range": "1.47 eV, 33% of their mean size (0.45 eV without RPBE)", "signs": "agree"}, "desorption": {"about": "Whole, by detailed balance with an ideal gas, assuming that every collision sticks with no barrier, on 15 sites a nm². It may react sooner. The adsorbate's atoms vibrate harmonically on a rigid slab, with imaginary modes and those under 50 cm⁻¹ raised to that, which understates the entropy of what is loosely bound.", "°C": [200, 300, 400], "rev-vdW-DF2_zero_point_change_on_adsorbing_eV": 0.02, "free_energy_of_adsorption_at_10_Pa_eV": {"rev-vdW-DF2": [-3.64, -3.36, -3.08], "r²SCAN+rVV10": [-4.07, -3.78, -3.5], "optB88-vdW": [-3.32, -3.04, -2.76], "RPBE": [-2.34, -2.05, -1.77]}, "log10_rate_constant_per_s": {"rev-vdW-DF2": [-34.7, -25.5, -19.1], "r²SCAN+rVV10": [-39.3, -29.3, -22.2], "optB88-vdW": [-31.3, -22.7, -16.7], "RPBE": [-20.8, -14.0, -9.3], "range": [18.5, 15.3, 12.9], "range_without_RPBE": [8.0, 6.6, 5.5]}}, "in_rev-vdW-DF2": {"bonded": "C to 2 Ru (×4)", "bonds_to_the_slab_Å": {"C1–Ru(s)": [2.13, 2.17], "C3–Ru(s)": [2.07, 2.29], "C4–Ru(s)": [2.08, 2.4], "C5–Ru(s)": [2.11, 2.15]}, "own_bonds_Å": {"C1–H2": 1.1, "C1–C3": 1.39, "C3–C4": 1.39, "C4–C5": 1.43, "C5–H6": 1.11}, "bader_charge_e": -0.97, "bader_charges_e": {"C1": -0.24, "H2": 0.07, "C3": -0.33, "C4": -0.21, "C5": -0.32, "H6": 0.05}, "work_function_eV": {"clean": 4.87, "with_it": 4.67}, "d_band_centre_of_the_bonded_atoms_when_clean_eV": -1.44, "largest_move_of_a_slab_atom_Å": 0.1, "wavenumbers_cm-1": "193 228 269 306 351 421 453 492 581 678 692 751 999 1047 1154 1500 2926 2998", "poses_and_their_eV_above_it_on_the_structures_mesh": [["C to 2 Ru (×4)", 0.0], ["C to 3 Ru (×2); C to 2 Ru (×2)", 0.16], ["C to 2 Ru (×3); C to 3 Ru", 0.16], ["C to 3 Ru (×3); C to 2 Ru", 0.18], ["C to 2 Ru (×4)", 0.19]], "structure_Å": "C1 0.00 0.00 1.25; H2 0.05 -0.55 2.20; C3 1.01 0.82 0.76; C4 2.20 1.47 0.44; C5 3.30 2.21 0.98; H6 3.32 2.37 2.07; Ru(s) 0.42 -0.84 -0.71; Ru(s) -1.75 0.31 0.07; Ru(s) 0.17 1.94 -0.76; Ru(s) 2.50 0.74 -1.48; Ru(s) 4.41 3.65 -0.09; Ru(s) 4.76 1.05 -0.09"}, "run_times": ["a search for a fragment's poses with the learned potential PET-MAD (86 atoms): 498 s on 16 vCPUs (AMD EPYC).", "relaxations with a learned potential, and not DFT (86 atoms): 22 s on one shared H100.", "rev-vdW-DF2 relaxation of a slab, 6 runs (80 to 86 atoms): 45 to 212 s each on 16 vCPUs (AMD EPYC, Intel Xeon).", "rev-vdW-DF2 single point on a slab, with a search for lower electronic states, 3 runs (80 to 86 atoms): 29 to 483 s each on 16 vCPUs (AMD EPYC).", "r²SCAN+rVV10 single point on a slab, with a search for lower electronic states, 2 runs (80 to 86 atoms): 156 to 186 s each on 16 vCPUs (AMD EPYC).", "optB88-vdW single point on a slab, with a search for lower electronic states, 2 runs (80 to 86 atoms): 54 to 228 s each on 16 vCPUs (AMD EPYC, Intel Xeon).", "RPBE single point on a slab, with a search for lower electronic states, 2 runs (80 to 86 atoms): 37 to 153 s each on 16 vCPUs (AMD EPYC, Intel Xeon).", "rev-vdW-DF2 force constants of an adsorbate by finite differences in the DFT code (86 atoms): 997 s on 16 vCPUs (AMD EPYC)."]}